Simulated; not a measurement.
{"formula": "Mg2TeS4", "space_group": "Fdd2", "property": "band gap", "method": {"name": "HSE06, without phonons or spin–orbit coupling, but for the values that name the coupling", "program": "dft", "known_error": "In our tests on 150 semiconductors to which it gave 1 to 4 eV, HSE06 missed the measured gap by 0.3 eV on average, and was up to about 1 eV too narrow in ionic ones."}, "notes": ["HSE06's band edges were sought on its k-mesh, at points where the ground state's bands lie at or near their edges, and where its own levels pointed to a narrower gap. So a place that symmetry doesn't fix is usually taken from those bands, and is only rough.", "The change that spin–orbit coupling makes to the gap is from HSE06 made self-consistent with it.", "In our tests on 16 gaps under 4 eV, HSE06 with the coupling was 0.2 eV narrower than measured on average, and it can be 1 eV narrower in an ionic crystal.", "Coordinates of k are in the reciprocal axes of the conventional cell."], "structure": {"cell": {"a": 12.278, "b": 13.174, "c": 7.473}, "sites": [["Mg", "16b", 0.026, 0.245, 0], ["Te", "8a", 0, 0, 0.2184], ["S", "16b", 0.1126, 0.3324, 0.2686], ["S", "16b", 0.122, 0.3379, 0.7459]], "relaxed_in": "r²SCAN", "starting_structure": "a calculated one from the Alexandria database"}, "values": {"band_gap_eV": 1.69, "gap_type": "indirect", "valence_top_at": "near k = (0, 0, 0.54)", "conduction_bottom_at": "near k = (0.67, 0, 0)", "least_direct_gap_eV": 1.96, "least_direct_gap_at": "near k = (0, 0.67, 0)", "band_gap_with_spin_orbit_eV": 1.49, "least_direct_gap_with_spin_orbit_eV": 1.72}, "ground_state": {"method": "r²SCAN", "program": "dft", "energy_above_hull_meV_per_atom": 92, "band_gap_eV": 1.4, "band_gap_with_spin_orbit_eV": 1.21, "magnetic_order": "none"}, "run_times": {"this_property": ["HSE06 single point with band energies, 2 runs (14 atoms): 20 s (3×3×3 k-mesh, bands at 2 k-points) and 25 s (45 k-points, bands at 6 k-points) on 16 vCPUs (AMD EPYC).", "HSE06+SOC single point with band energies (14 atoms, 3×3×3 k-mesh, bands at 2 k-points): 1.8 min on 32 vCPUs (AMD EPYC).", "Together these used 69 vCPU-minutes."]}}